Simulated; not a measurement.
{"formula": "Ba3Cu2PuO9", "space_group": "C2/m", "property": "magnetic ground state among collinear orders", "method": {"name": "r²SCAN+U (U = 3 eV on Cu)", "program": "dft", "known_error": "It can choose the wrong order, or give one to a crystal that really has none, and on three antiferromagnets of divalent Cu in our tests, r²SCAN with a U made the strongest coupling 1.3 to 1.9 times the measured one."}, "notes": ["The moments are spins alone, and a site's is that within a sphere whose radius is about 0.4 of its atom's shortest bond.", "A label such as O1 counts that element's sites, in the structure's order.", "The values with spin–orbit coupling rest on a further run, with no atom moved and the spins started along c. All the others leave it out. A small change in an actinide's spin doesn't show that the coupling matters little.", "A partly filled 5f shell has several states in r²SCAN, and a calculation can end in one that is up to 0.1 eV per atom above the lowest, with another gap and another ranking of the magnetic orders. An order of the 5f electrons can distort a crystal far more here than it really does: in our tests it strained a cubic one by 3.5%.", "The moments on plutonium are the spins alone, without the orbital moment, which opposes the spin and is usually as large or larger. The real moments on plutonium, and their order, may be quite different, or they may vanish.", "r²SCAN puts the filled 5f levels of plutonium too high and the empty ones too low, so the real gap may be much wider than r²SCAN's, as it was by 1.5 to 2 eV in our tests of three dioxides."], "caution": "Some of these results are doubtful; see the notes after them.", "values": {"magnetic_order": "antiferromagnetic", "kind_of_order_is_decided_in_this_method": false, "net_moment_μB_per_formula_unit": 0.0, "site_moments_μB": {"Cu": [0.67, -0.67], "Pu": [1.26, -1.26], "O1": [0.32, -0.32], "O3": [0.06, -0.06]}, "with_spin_orbit": {"sizes_of_spin_moments_μB": {"Cu": 0.67, "Pu": 1.17, "O": {"from": 0.0, "to": 0.32}}}, "without_it_on_the_same_k_points": {"sizes_of_spin_moments_μB": {"Cu": 0.67, "Pu": 1.26, "O": {"from": 0.0, "to": 0.32}}}, "list_of_orders": [{"order": "the ground state's order (spins opposed in 2/3 of the Cu–Cu pairs at 3.95 Å and 1/3 of the Cu–Pu pairs at 4.18 Å)", "energy_meV_per_magnetic_atom": -67}, {"order": "spins opposed in 2/3 of the Cu–Cu pairs at 3.95 Å and 2/3 of the Cu–Pu pairs at 4.18 Å", "energy_meV_per_magnetic_atom": -33}, {"order": "spins opposed in all of the Cu–Cu pairs at 3.95 Å and none of the Cu–Pu pairs at 4.18 Å (0.4 μB on Cu)", "energy_meV_per_magnetic_atom": -15.8}, {"order": "spins opposed in all of the Cu–Cu pairs at 3.95 Å and all of the Cu–Pu pairs at 4.18 Å (0.4 μB on Cu)", "energy_meV_per_magnetic_atom": -0.7}, {"order": "parallel spins (no moment on Cu)", "energy_meV_per_magnetic_atom": 0}]}, "structure": {"cell": {"a": 10.239, "b": 5.645, "c": 7.241, "beta": 93.84}, "sites": [["Ba", "2a", 0, 0, 0], ["Ba", "4i", 0.3306, 0, 0.6978], ["Cu", "4i", 0.3368, 0, 0.1485], ["Pu", "2c", 0, 0, 0.5], ["O", "2b", 0, 0.5, 0], ["O", "4e", 0.25, 0.25, 0], ["O", "4i", 0.1534, 0, 0.3541], ["O", "8j", 0.0835, 0.2517, 0.6693]], "relaxed_in": "r²SCAN+U (U = 3 eV on Cu)", "starting_structure": "a calculated one from the Alexandria database"}, "ground_state": {"method": "r²SCAN+U", "program": "dft", "energy_above_hull_meV_per_atom": 25}, "notes_on_the_results": {"notes": ["By their coarse meshes of k-points, the list's energies can be several meV off.", "The crystal's relaxation began in space group P-3m1 with 15 atoms in the primitive cell, and didn't keep that symmetry.", "The magnetic order is undecided, since the states that were compared may fill their orbitals differently. The values are for the one that ends lowest. Spins are opposed in all of the Cu–Cu pairs at 3.90 Å and in none of the Cu–Pu pairs at 4.08 Å. The spins form (100) layers 1.8 Å apart, three up and three down. The pairs that O bridges at over 140° are Cu–O–Cu at 3.90 Å (180°) and 4.09 Å (180°), 2/3 opposed; and Cu–O–Pu at 4.08 Å (177°) and 4.42 Å (176°), 1/3 opposed.", "This is the lowest state found from 16 collinear starts. The list's distances and energies, per Cu or Pu atom, are from rougher runs with fewer k-points, on the structure relaxed from parallel spins. With the two compared states relaxed and with the full k-points, this state lies 124 meV per Cu or Pu atom below parallel spins. The list leaves out further states, from −7.2 up. In the list, the states at −15.8, −0.7 and 0 are metals.", "The starting structure's symmetry leaves electrons in a partly filled degenerate level, which this order's lower symmetry splits. Parallel spins weren't found with it split alike, so the difference between the two isn't a coupling of spins alone.", "The electrons with a U may settle in several states, and this is the lowest that a search found in this cell."]}}